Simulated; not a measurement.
{"formula": "Ba8IrPt2", "space_group": "C2/m", "property": "electric field gradients and quadrupole couplings", "method": {"name": "r²SCAN", "program": "dft", "known_error": "These runs use's own PAW data, which differ from the ground state's."}, "notes": ["The gradients are for atoms at rest. Vzz is the tensor's principal value of largest size. A coupling is the size of eQVzz/h, for the isotope's tabulated quadrupole moment Q (Stone, IAEA, INDC(NDS)-0833, 2021). A site's number counts its element's sites in the structure's order.", "Spin–orbit coupling is left out, which can move the gradients at and beside Ir and Pt. In our tests it moved some heavy elements' by next to nothing, and Bi's in Bi₂Se₃ by over half.", "We haven't compared a gradient at Pt with measurement, so the known error doesn't cover it."], "caution": "Some of these results are doubtful; see the notes after them.", "structure": {"cell": {"a": 15.304, "b": 9.24, "c": 7.697, "beta": 107.75}, "sites": [["Ba", "4i", 0.1252, 0, 0.7629], ["Ba", "4i", 0.3762, 0, 0.2634], ["Ba", "8j", 0.1283, 0.2267, 0.2584], ["Ir", "2a", 0, 0, 0], ["Pt", "4i", 0.263, 0, 0.518]], "relaxed_in": "r²SCAN", "starting_structure": "a calculated one from the Alexandria database"}, "values": {"sites": {"Ba1": {"Vzz_1e21_V_per_m2": -8.37, "asymmetry": 0.08, "isotope": "137Ba", "quadrupole_coupling_size_MHz": 47.7, "highest_NQR_line_MHz": 23.9}, "Ba2": {"Vzz_1e21_V_per_m2": -2.68, "asymmetry": 0.8, "isotope": "137Ba", "quadrupole_coupling_size_MHz": 15.3, "highest_NQR_line_MHz": 8.41}, "Ba3": {"Vzz_1e21_V_per_m2": -7.63, "asymmetry": 0.7, "isotope": "137Ba", "quadrupole_coupling_size_MHz": 43.5, "highest_NQR_line_MHz": 23.5}, "Ir": {"Vzz_1e21_V_per_m2": -4.55, "asymmetry": 0.65, "Vzz_axis": "along b", "isotope": "191Ir", "quadrupole_coupling_size_MHz": 89.9, "highest_NQR_line_MHz": 48.0}, "Pt": {"Vzz_1e21_V_per_m2": 6.9, "asymmetry": 0.54}}}, "ground_state": {"method": "r²SCAN", "program": "dft", "energy_above_hull_meV_per_atom": 54, "magnetic_order": "none", "kind_of_order_is_decided_in_this_method": false}, "notes_on_the_results": {"notes": ["By Löwdin's projections in the DFT code, Ir's d orbitals hold 8.34 electrons, and dxy + dx²−y² − (dxz + dyz)/2 − dz² is −0.02, with z along the axis of Vzz. These counts move charge from anions to cations, so they compare only between sites with like neighbours, and to about 0.03 electron. A positive imbalance makes Vzz more positive, but uneven p orbitals, which aren't counted, often outweigh it.", "The gradient at Pt is what is left of large parts that cancel.", "The gradient at Ir is less sure than the known error says.", "At Ba1, Ba2, Ba3 and Pt, a coarser mesh of k-points may change the gradient by up to a quarter, or by 0.04 × 10²¹ V/m² where it is small.", "Where the asymmetry is near 1, Vzz's sign and axis say little."]}, "run_times": {"this_property": ["r²SCAN single point with electric field gradients (11 atoms, 432 k-points): 7.6 min on 4 vCPUs (Intel Xeon).", "r²SCAN single point with electric field gradients on a coarser k-mesh as a check (11 atoms, 168 k-points): 47 s on 4 vCPUs (Intel Xeon).", "r²SCAN single point (11 atoms, 168 k-points): 20 s on 16 vCPUs (AMD EPYC).", "Together these used 39 vCPU-minutes."]}}